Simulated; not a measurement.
{"formula": "CaPtRhO6", "space_group": "P-31c", "property": "band gap", "method": {"name": "HSE06, without phonons or spin–orbit coupling", "program": "dft", "known_error": "In our one test on a magnet of a 4d or 5d metal HSE06's gap was about 2 eV wider than the measured one, and in 44 magnetic insulators of 3d metals it missed by 0.7 eV on average."}, "notes": ["The least direct gap is taken within one spin.", "HSE06's band edges were sought on its k-mesh, at points where the ground state's bands lie at or near their edges, and where its own levels pointed to a narrower gap. So a place that symmetry doesn't fix is usually taken from those bands, and is only rough.", "HSE06 with spin–orbit coupling isn't set up here for magnets.", "Spin–orbit coupling, which is left out, may change this gap.", "Coordinates of k are in the reciprocal axes of the conventional cell.", "The remaining notes are on the crystal's structure and ground state.", "Without a U, r²SCAN can turn an insulating oxide or halide with moments into a metal.", "The magnetic orders were compared without spin–orbit coupling, which is strong on Rh, and can change which is lowest.", "r²SCAN can give a metal moments that are too large, or that the real one lacks, and can choose the wrong order."], "caution": "Some of these results are doubtful; see the notes after them.", "structure": {"cell": {"a": 5.18, "c": 9.889}, "sites": [["Ca", "2b", 0, 0, 0], ["Pt", "2c", "1/3", "2/3", 0.25], ["Rh", "2d", "2/3", "1/3", 0.25], ["O", "12i", 0.004, 0.368, 0.6428]], "relaxed_in": "r²SCAN", "starting_structure": "a calculated one from the Alexandria database"}, "values": {"band_gap_eV": 0.22, "gap_type": "indirect", "valence_top_at": "near k = (0.65, −0.32, 0.48)", "conduction_bottom_at": "Γ", "least_direct_gap_eV": 0.49, "least_direct_gap_at": "near k = (0.63, −0.31, 0.45)", "band_gap_with_spin_orbit_eV": null}, "ground_state": {"method": "r²SCAN", "program": "dft", "energy_above_hull_meV_per_atom": 80, "band_gap_eV": 0.0, "band_gap_with_spin_orbit_eV": 0.0, "magnetic_order": "ferromagnetic", "kind_of_order_is_decided_in_this_method": false}, "notes_on_the_results": {"notes": ["Both edges belong to the minority spin.", "HSE06 can hold up moments and open a false gap in a compound of a 4d or 5d metal that is really a metal, as many ruthenates and molybdates are.", "The remaining notes are on the crystal's structure and ground state.", "The magnetic order is undecided, since the lowest states are too close to rank with confidence.", "The gap depends on the order: in r²SCAN and on the same k-points, another state, with opposed spins and no net moment, has a gap of 0.22 eV.", "The Rh ions lie on a symmetry axis and, by a rough count from the net moment, may have their d level partly filled, and no run started from a Jahn–Teller distortion that alternates from ion to ion. So r²SCAN could have missed a gap that needs such a distortion, or an order of the orbitals or charges."]}, "run_times": {"this_property": ["HSE06 single point with band energies, 4 runs (18 atoms, 75 k-points, spin-polarised): from 88 s (bands at 18 k-points) to 1.9 min (bands at 7 k-points) on 16 vCPUs (AMD EPYC), summing to 6.6 min.", "PBEsol+U single point, 7 runs (18 atoms, 12 k-points, spin-polarised): 7 to 11 s each on 4 vCPUs (AMD EPYC), summing to 64 s.", "PBEsol+U search for the lowest filling of the orbitals (18 atoms, 12 k-points, spin-polarised, light settings): 1.8 min on 4 vCPUs (AMD EPYC).", "Together these used 1.9 vCPU-hours."]}}